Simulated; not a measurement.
{"formula": "CrPdPt2", "space_group": "P4/mmm", "property": "phonon-limited electrical resistivity", "method": {"name": "Harmonic phonons and their coupling to each spin's electrons by linear response in PBEsol, without spin–orbit coupling, and then the Boltzmann equation with the spins held in the ground state's order, whose result our own script scales to the converged plasma energies", "program": "dft", "known_error": "It leaves out magnons and disorder of the spins, and in our tests it gave 0.24 to 0.79 times the measured resistivities of seven magnets that are ordered at 300 K, and Fe's current a polarisation of 21%, against 77% measured in a film (arXiv:2412.20531)."}, "notes": ["Pd and Pt are ordered here on sites with like surroundings, over which a real sample may mix them at random. The resistivity is the ordered model's. Scattering by disorder is left out, and can far outweigh the phonons', so the disordered alloy's may be many times higher.", "The mesh of phonons stands for a supercell 13 Å wide.", "The resistivity that is given without an axis is the inverse of the conductivity's mean over directions, any mean free path is a mean too, and each plasma energy a root mean square.", "Magnons and disorder of the spins are left out. They add to the resistivity and mix the two spins' currents, the more so the nearer the ordering temperature is, which isn't calculated here. Spin–orbit coupling, which mixes the spins, is left out too, and may matter with Pt.", "A magnet's phonons are interpolated plainly, with no correction from the mesh for the Fermi surface, which can put λ a fifth or more off.", "These numbers are for spins that are held in order, which can itself make directions differ. If the real crystal orders only below 300 K, or not at all, then at 300 K its current isn't polarised, and any disordered moments may scatter more than the phonons do.", "It's in PBEsol since we don't run r²SCAN's linear response on magnets.", "The remaining notes are on the crystal's structure and ground state.", "r²SCAN puts the magnetic metals Cr, Fe and Co too low in energy beside many of their compounds, so one that has been made can seem unstable, most of all where that element is among its competing phases.", "r²SCAN can give a metal moments that are too large, or that the real one lacks, and can choose the wrong order."], "caution": "Some of these results are doubtful; see the notes after them.", "structure": {"cell": {"a": 3.898, "c": 3.904}, "sites": [["Cr", "1a", 0, 0, 0], ["Pd", "1c", 0.5, 0.5, 0], ["Pt", "2e", 0, 0.5, 0.5]], "relaxed_in": "r²SCAN", "starting_structure": "a calculated one from the Alexandria database"}, "values": {"resistivity_300K_microohm_cm": 17, "resistivity_by_axis_300K_microohm_cm": {"a": 17, "c": 18}, "current_weighted_mean_free_path_300K_nm": 4.6, "size_of_the_currents_spin_polarisation_percent": 0, "carriers_by_spin": {"each": {"plasma_energy_eV": 3.6, "states_at_fermi_level_per_eV_per_atom": 0.61, "electron_phonon_coupling_lambda": 0.36, "transport_electron_phonon_coupling": 0.4}}}, "ground_state": {"method": "r²SCAN", "program": "dft", "energy_above_hull_meV_per_atom": 24, "magnetic_order": "antiferromagnetic"}, "notes_on_the_results": {"notes": ["The values aren't for the structure given, but for the one to which it relaxes again in PBEsol, where its volume is 3.4% smaller. The moments within its atoms' spheres are 18% below the ground state's.", "The two spins conduct alike along every direction, so the current isn't polarised.", "Any mean free path isn't scaled to the converged plasma energies, and its convergence wasn't checked. With an eighth of the points on the mesh for the Fermi surface, the resistivity differs by up to 3%. For any spin that carries much of the current, the full mesh's density of states is within 3% of the converged one. The phonons' own mesh wasn't refined. At q = (0.25, 0.25, 0.25) in the reciprocal axes of the cell that is given, where a distortion would double the magnetic cell, the phonons are merely interpolated, so an instability there could be missed."]}, "run_times": {"this_property": ["PBEsol single point, 2 runs (8 atoms, spin-polarised): 4 s (75 k-points) and 11 s (9×9×9 k-mesh) on 4 vCPUs (AMD EPYC).", "PBEsol relaxation (8 atoms, 7×7×7 k-mesh, spin-polarised, 5 steps): 12 s on 4 vCPUs (AMD EPYC).", "PBEsol DFPT electron–phonon coupling with its ground state and Boltzmann resistivity (8 atoms, 128 k-points, 16-point q-mesh, 3,456-point fine k- and q-mesh, spin-polarised): 46 min on 60 vCPUs (Intel Xeon).", "Together these used 46 vCPU-hours."]}}